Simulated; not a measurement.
{"formula": "SrSO4", "space_group": "Pnma", "property": "the elastic constants, and the bulk, shear and Young's moduli", "method": {"name": "small strains, starting from the crystal as relaxed in PBE+D3", "program": "our DFT code", "run_in": "PBE+D3", "as_run": ["Our DFT code strained the relaxed crystal, in PBE+D3."], "in_general": "The cell is strained slightly along each independent direction, its atoms are relaxed, and the elastic constants are read from the stresses, in the ground state's own method and magnetic order. The moduli are Hill's means for a dense polycrystal at 0 K. They say how a perfect crystal gives at first, and nothing of when it yields or breaks. Our DFT code, VASP or ABINIT gives the forces and stresses, and our own scripts fit the constants to them. Outside our DFT code they also relax the atoms, and they correct VASP's stress for its cutoff."}, "notes": ["Our DFT code strained the relaxed crystal, in PBE+D3."], "caution": "Some of these results are doubtful; see the notes after them.", "structure": {"cell": {"a": 8.373, "b": 5.385, "c": 6.904}, "sites": [["Sr", "4c", 0.1838, 0.25, 0.1579], ["S", "4c", 0.0621, 0.25, 0.6837], ["O", "4c", 0.1954, 0.25, 0.5409], ["O", "4c", 0.4038, 0.25, 0.9099], ["O", "8d", 0.0775, 0.0242, 0.8109]], "relaxed_in": "PBE+D3", "starting_structure": "a measured one from the Crystallography Open Database"}, "values": {"bulk_modulus_in_GPa": null, "shear_modulus_in_GPa": null, "Young's_modulus_in_GPa": null}, "notes_on_the_results": {"notes": ["Stiffness: a strain of about 1% moves atoms by up to 0.21 Å, too far for the stresses to be taken as linear in it, so there are no reliable elastic constants. The crystal is very soft along that motion, or unstable. Atoms of the site O2 move furthest, one of them roughly along [02−1], under the strain ε₁ = +1%, ε₄ = +1.5% (x along a and y in the plane of a and b).", "A linear fit to the stresses all the same gives, in GPa, C₁₁ = 106, C₁₂ = 48.5, C₁₃ = 48.8, C₂₂ = 91.3, C₂₃ = 35.8, C₃₃ = 116, C₄₄ = −0.6, C₅₅ = 39.1, C₆₆ = 22.2 (atoms relaxed under strains of about 1%, x along a and y in the plane of a and b). By those the crystal would be mechanically unstable. These numbers may be far off, and don't count as results."]}, "run_times": {"this_calculation": ["Our DFT code, PBE+D3 relaxation in a fixed cell for the elastic constants, 6 runs (24 atoms, 72 k-points): from 18 s (6 steps) to 83 s (15 steps) on 16 vCPUs, summing to 3.6 min."]}}